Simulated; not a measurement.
{"formula": "TeSe2", "space_group": "R-3m", "property": "point defect", "of": {"defect": "Se vacancy"}, "method": {"name": "DD-RSH-CAM supercell at one k-point, with the atoms held where r²SCAN+rVV10 left them after a search in PBEsol, and corrected for its size", "program": "VASP 6.6.1, with our DFT code for the band gap and the permittivities, and pydefect 0.10.1 for the correction", "known_error": "Seven anion vacancies' levels were 0.2 eV from measured ones on average."}, "notes": ["Those differ slightly, which adds to the error of any difference between the runs, and can by itself fail a check.", "Charges from +2 to 0 were calculated, in a supercell of 48 atoms whose images lie 11.0 Å apart. There, at one mean-value k-point, away from Γ, VASP relaxed seven defect structures with PBEsol, and then, with r²SCAN+rVV10, the best at each charge that the defect held. A relaxation stops, often at its first step in the second functional, once it is predicted to gain under 4 meV more in the first or 8 meV in the second, and that gain is counted. One that runs out of steps may have up to 50 meV left. The size correction (after Kumagai and Oba) uses a static permittivity of 10 to 165 by axis, from our DFT code's perturbation theory with r²SCAN. That functional gives this crystal a direct gap of only 0.25 eV, so the permittivity is a rough one, from a coarse k-mesh that avoids the points of high symmetry.", "The remaining notes are on the crystal's structure and ground state.", "The ground state's two gaps alone don't show whether spin–orbit coupling has inverted the bands.", "With spin–orbit coupling a gap in r²SCAN+rVV10 is usually too narrow, unless the bands are inverted, so it needn't be nearer the real one than the gap without."], "caution": "Some of these results are doubtful; see the notes after them.", "values": {"host_band_gap_eV": 0.34}, "structure": {"cell": {"a": 3.937, "c": 18.792}, "sites": [["Te", "3a", 0, 0, 0], ["Se", "6c", 0, 0, 0.2448]], "relaxed_in": "r²SCAN+rVV10", "starting_structure": "a calculated one from the Alexandria database"}, "ground_state": {"method": "r²SCAN+rVV10", "program": "our DFT code", "energy_above_hull_meV_per_atom": 19, "magnetic_order": "none"}, "notes_on_the_results": {"notes": ["VASP then ran DD-RSH-CAM on three of the defect's structures and on the perfect cell, with the atoms held. Those are the states that were stable in r²SCAN or might become so, and the hybrid hasn't tested any other charge. The valence-band top is the perfect cell's highest level, moved by r²SCAN's step from its k-point to the true top, and the gap of 0.3 eV is DD-RSH-CAM's by our DFT code. These values leave out spin–orbit coupling, which narrows the ground state's gap by 0.12 eV. DD-RSH-CAM's share of exact exchange falls from 100% at short range to 5% at long range, which is the inverse of the crystal's electronic permittivity, and is half way between at 0.4 Å.", "As the Fermi level rises through the gap, the defect's charge seems to go from +2 to +1, then 0. (+2/+1) isn't settled: at a charge of +1, not every starting structure settled in the search for a distortion that traps its electron. (+1/0) isn't settled: at a charge of +1, not every starting structure settled in the search for a distortion that traps its electron. It isn't known whether the defect can turn negative.", "Counting from the valence-band top, the study from r²SCAN+rVV10's energies, in HSE06's gap of 0.4 eV, has (+2/0) unsettled at 0.31 eV.", "At a charge of +2, its 3 nearest Te (at first 2.82 Å away) move by under 0.05 Å on average.", "These further numbers aren't settled. By DD-RSH-CAM's own states, at +2, +1 and 0, the metastable (+1/0) lies 0.10 eV below the conduction-band bottom, and (+2/+1) lies 0.35 eV inside the conduction band.", "The remaining notes are on the crystal's structure and ground state.", "The crystal lies 19 meV per atom above another structure of this formula, one from the Materials Project in space group C2, whose strongest bonds, judged by their lengths, form chains.", "In r²SCAN+rVV10, a gap as narrow as this crystal's is often half the real one, or less."]}, "run_times": {"this_property": ["Our DFT code, r²SCAN DFPT permittivity and Born charges with their ground state (3 atoms, 500 k-points, further k-points of its own for the field's response): 67 s on 4 vCPUs (AMD EPYC).", "Our DFT code, RPA@r²SCAN dielectric matrix at one q-point with its ground state (3 atoms, 4 k-points, 755 empty bands, 150 eV screening cutoff): 6 s on 4 vCPUs (AMD EPYC).", "Our DFT code, DD-RSH-CAM single point (3 atoms, 196 k-points): 21 s on 16 vCPUs (AMD EPYC).", "Our DFT code, DD-RSH-CAM's screened stand-in single point with band energies, 3 runs (3 atoms, 196 k-points, bands at 3 k-points): 31 to 41 s each on 16 vCPUs (AMD EPYC), summing to 1.7 min.", "Our DFT code, r²SCAN single point, 2 runs (3 atoms): 6 s (108 k-points) and 6 s (500 k-points) on 4 vCPUs (AMD EPYC).", "Our DFT code, r²SCAN single point with band energies, 5 runs (3 atoms, 256 k-points): from 5 s (bands at 15 k-points) to 9 s (bands at 156 k-points) on 4 vCPUs (AMD EPYC), summing to 31 s.", "Our DFT code, HSE06 single point with band energies, 2 runs (3 atoms, 196 k-points, bands at 3 k-points): 26 to 27 s each on 16 vCPUs (AMD EPYC).", "Our DFT code, r²SCAN DFPT permittivity and Born charges with their ground state (3 atoms, 108 k-points): 91 s on 4 vCPUs (AMD EPYC).", "Our DFT code, r²SCAN DFPT Γ-point phonons with their ground state (3 atoms, 108 k-points): 2.6 min on 4 vCPUs (AMD EPYC).", "pydefect, finite-size charge corrections, 8 runs: 2 to 4 s each on 4 vCPUs, summing to 23 s.", "Its runs, timed or not, include those on the perfect crystal, and the semilocal search for the defect's structures."]}}